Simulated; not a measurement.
{"formula": "BeCN2", "space_group": "Cm", "property": "effective masses", "method": {"name": "r²SCAN+rVV10 without spin–orbit coupling or phonons, as the bare bands' conductivity masses, averaged over each edge's carriers at 300 K", "program": "The DFT code and BoltzTraP2 26.3.1", "known_error": "In our tests against HSE06 with spin–orbit coupling, r²SCAN's mean masses were 8% off for the electrons of 12 semiconductors and 13% off for the holes of nine, which were mostly too light."}, "notes": ["The layers lie in the bc plane.", "A carrier's mass is the harmonic mean over directions.", "The distance to the next band is the least at one k-point, among the states within 0.1 eV of the edge.", "Values are capped at 50 mₑ. A heavier mass is only rough, and the interpolation's noise can make it far too light.", "Coordinates of k are in the reciprocal axes of the conventional cell.", "The remaining notes are on the crystal's structure and ground state.", "The gap in r²SCAN+rVV10 is typically 20 to 30% too narrow, by our tests."], "caution": "The crystal's structure or ground state is in some doubt; see the notes after the results.", "values": {"electron_mass_mₑ": 1.1, "electron_masses_by_direction_mₑ": {"along b": 0.6, "at 8° from c": 1.3, "at 8° from the normal to the bc plane": 4.9}, "electron_mass_within_layers_mₑ": 0.83, "electron_density_of_states_mass_mₑ": 2.4, "effective_density_of_conduction_states_at_300_K_per_cm3": 9.6e+19, "conduction_bottom_at": "zone-boundary point k = (0.5, 0.5, −0.5)", "distance_to_the_next_conduction_band_eV": 3.98, "hole_mass_mₑ": 0.99, "hole_masses_by_direction_mₑ": {"along b": 0.41, "along c": 1.8, "normal to the bc plane": "over 50"}, "hole_mass_within_layers_mₑ": 0.66, "hole_density_of_states_mass_mₑ": 3.2, "effective_density_of_valence_states_at_300_K_per_cm3": 1.4e+20, "valence_top_at": "Γ", "distance_to_the_next_valence_band_eV": 1.51}, "structure": {"cell": {"a": 6.622, "b": 2.461, "c": 4.56, "beta": 107.24}, "sites": [["Be", "2a", 0, 0, 0], ["C", "2a", 0.4977, 0, 0.4811], ["N", "2a", 0.0003, 0, 0.6427], ["N", "2a", 0.494, 0, 0.1969]], "relaxed_in": "r²SCAN+rVV10", "starting_structure": "a calculated one from the Alexandria database"}, "ground_state": {"method": "r²SCAN+rVV10", "program": "dft", "energy_above_hull_meV_per_atom": 117, "magnetic_order": "none"}, "notes_on_the_results": {"notes": ["Holes, whose edge lies at Γ: 0.41 mₑ along b, 1.81 along c and 80 normal to the bc plane, with a harmonic mean of 0.99. Within the layers the mass runs from 0.41 mₑ along b to 1.81 along c, with a harmonic mean of 0.66. Their density-of-states mass, with all bands and valleys, is 3.20 mₑ. At the edge's own wavevector, the next band lies 1.62 eV lower. Among the states within 0.1 eV of the edge, that vertical distance falls to about 1.51 eV.", "The remaining notes are on the crystal's structure and ground state.", "The crystal lies 117 meV per atom above another structure of this formula, one from our own calculations in space group Cmc2_1."]}, "run_times": {"this_property": ["r²SCAN+rVV10 single point with band energies, 5 runs (4 atoms, 240 k-points): from 5 s (bands at 7 k-points) to 8 s (bands at 303 k-points) on 4 vCPUs (AMD EPYC), summing to 35 s.", "BoltzTraP2, band interpolation and Boltzmann transport (4 atoms, 2 bands, 702 irreducible k-points): 34 s on 4 vCPUs (AMD EPYC).", "Together these used 4.6 vCPU-minutes."]}}